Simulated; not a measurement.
{"title": "Diffusion of Ag through CsCl-type RuSi, by Si vacancies", "series": ["Ag in silicides, on a non-metal's site", "Guests in CsCl-type RuSi, on the Si site"], "method": "Plane-wave PAW DFT in our DFT code, in a neutral periodic cell of the ideal crystal, of fixed size, at 0 K, with no zero-point energy or spin–orbit coupling. The learned potential PET-OMat-S 1.0 proposed starting structures, and gives none of the values. r²SCAN relaxed them with quicker settings: a 2×2×2 k-mesh, a smearing of 0.2 eV, coarser grids, larger cores for a host's late metals, and plane waves that fade out around 390 eV. r²SCAN's energies are single points at those structures, on a 6×6×6 mesh (interpolated from a coarser one) with that cutoff at 450 eV and a search for lower electronic and magnetic states, and are extrapolated from a smearing of 0.1 eV to none. PBEsol, RPBE and optB86b-vdW gave single points on the coarse mesh, with spin only where r²SCAN has moments and with those structures stretched to each one's own lattice, and take r²SCAN's correction for the mesh.", "search": "The potential found 10 forms and tried 48 paths between them. r²SCAN then made 12 relaxations, screened the saddles that could matter by single points, and made 4 climbing-image elastic bands, from bent starts. No saddle's vibrations were calculated. The search allows one vacancy, within 5.3 Å of the guest, and at most one host atom on a wrong site, so it leaves out clusters of vacancies. This is diffusion through the perfect lattice, while in a real film grain boundaries are often much faster.", "definitions": "The migration barrier is the highest saddle of the lowest path found on which the guest can travel without end, over the defect's lowest form. The pair has to travel as a whole, so the vacancy must also get round the guest, or leave it and come back. A binding energy is positive where the two attract. The activation energies are the highest saddle over the lone guest on its site, with and without the cost of making the vacancy, and hold at low temperature while few guests are paired. But where a vacancy costs less than the binding energy, most guests on these sites are paired in equilibrium, so the one with equilibrium vacancies counts from the pair, and equals the migration barrier. Clusters aren't allowed for. A guest that prefers another sort of site has to pay that difference too. A removed host atom goes to a reservoir at either of two limits. Each is where the host meets that pure element (hexagonal close-packed Ru; diamond-cubic Si) or, if that comes first, where the other element's vacancies cost nothing. Each method has its own limits, which are named as in r²SCAN. These are outer bounds, which ignore antisites, the host's other compounds and any that the guest would form. A relaxation volume is by how much the defect would swell a free crystal, and directions are on the conventional cell's three axes.", "known_errors": "Against measurements, the main method's activation energies with equilibrium vacancies, taken at a pure element's chemical potential or midway between the two and not at these records' narrower limits, were 51% off on average (2.25 eV, and at worst 101% too high, for Mo in MoSi₂) for 10 cases in TiC, ZrC, NbC, NiAl, MoSi₂, TiSi₂, CoSi₂ and TiN, and 9 were too high. That misses our mark for the values. The other functionals erred alike. The cell's size and the search's limits explain a part. The rest, which wasn't tested, is probably that real samples are off stoichiometry, and diffuse by clusters of defects or along boundaries. So diffusion in a real film may be many decades faster. The barrier wasn't checked apart from the other terms. In tests, a final mesh 1.6 times as dense moved 9 barriers by 0.01 eV on average (0.4% of their size, and 0.03 eV at most), and 21 vacancies' formation energies by 0.03 eV on average (1.4% of their size, and 0.13 eV at most). Cells of twice the size moved 14 barriers by 0.09 eV on average (3.0% of their size, and 0.39 eV at most), and 12 vacancies' formation energies by 0.07 eV on average (2.3% of their size, and 0.29 eV at most). VASP in our DFT code's place moved 7 barriers by 0.01 eV on average (0.3% of their size, and 0.02 eV at most), and 4 vacancies' formation energies by 0.01 eV on average (0.3% of their size, and 0.02 eV at most). The search can miss a lower path or form. Of 53 routes that a test searched again, twice as hard and with other potentials, 4 ended with a saddle or a resting form over 0.1 eV lower, and 2 with one that much higher, by up to 23% of the barrier. Binding energies are less sure in proportion. The denser mesh moved 7 of them by 0.03 eV on average (9% of their size, and 0.06 eV at most), and the larger cells moved 10 by 0.04 eV (10%, and 0.14 eV at most).", "doubts": ["Some of these results are doubtful; see the notes after them."], "host": {"name": "CsCl-type RuSi", "structure": "CsCl type", "space_group": "Pm-3m (221)", "r²SCAN lattice constants, Å": [2.914, 2.914, 2.914], "r²SCAN bulk modulus, GPa": 279, "supercell": "108 sites, at least 12.36 Å from their images", "formation energy, eV per atom": {"r²SCAN": -0.65, "PBEsol": -0.71, "RPBE": -0.6, "optB86b-vdW": -0.59}, "r²SCAN mean Bader charges, e": {"Ru": -0.78, "Si": 0.78}, "r²SCAN chemical potentials, in eV from the pure elements'": {"Si-rich": {"Ru": -1.3, "Si": 0.0}}}, "values": {"migration barrier, eV": {"r²SCAN": 2.4, "PBEsol": 2.45, "RPBE": 2.11, "optB86b-vdW": 2.2}, "vacancy's formation energy, eV": {"against pure Si": {"PBEsol": 0.92, "RPBE": 0.47, "optB86b-vdW": 0.6}, "Ru-rich (where Si vacancies cost nothing)": {"r²SCAN": 0.0, "PBEsol": 0.0, "RPBE": 0.0, "optB86b-vdW": 0.0}, "Si-rich": {"PBEsol": 0.92, "RPBE": 0.47, "optB86b-vdW": 0.6}}, "activation energy with equilibrium vacancies, eV": {"Ru-rich (where Si vacancies cost nothing)": {"r²SCAN": 2.7, "PBEsol": 2.71, "RPBE": 2.3, "optB86b-vdW": 2.39}, "Si-rich": {"r²SCAN": 2.97, "PBEsol": 3.63, "RPBE": 2.77, "optB86b-vdW": 3.0}}, "binding energy of the lowest pair, eV": {"r²SCAN": -0.31, "PBEsol": -0.25, "RPBE": -0.19, "optB86b-vdW": -0.19}, "activation energy at a fixed concentration of vacancies, eV": {"r²SCAN": 2.7, "PBEsol": 2.71, "RPBE": 2.3, "optB86b-vdW": 2.39}, "r²SCAN binding energy of a pair 5.05 Å apart, partly with the quicker settings, eV": -0.51, "the path's highest hop that moves the guest": {"in which": "the guest moves 2.69 Å", "its top over the lowest pair, eV": {"r²SCAN": 2.4, "PBEsol": 2.45, "RPBE": 2.11, "optB86b-vdW": 2.2}}, "directions": "That barrier is for travel in all three dimensions."}, "rates": {"about": "Each is log₁₀ of a rate in s⁻¹, as ν exp(−E/kT) with that functional's energy. ν is 3.8 THz, the frequency in a sine-shaped well of the limiting hop's r²SCAN height, length and mass. That leaves out the entropy and the number of equivalent hops, which can add two or more decades, and an error of 0.1 eV is 0.75 decades at 400 °C.", "one pair's passages over the highest saddle": {"100 °C": {"r²SCAN": -19.8, "PBEsol": -20.6, "RPBE": -15.9, "optB86b-vdW": -17.2}, "400 °C": {"r²SCAN": -5.4, "PBEsol": -5.8, "RPBE": -3.2, "optB86b-vdW": -3.9}, "800 °C": {"r²SCAN": 1.3, "PBEsol": 1.0, "RPBE": 2.7, "optB86b-vdW": 2.2}}}, "the lowest form, in r²SCAN": {"form": "The guest is on a site of Si, 0.0 Å from its centre. Empty site: Si (4.1 Å from the guest).", "guest's nearest atoms' distances, Å": {"Ru": [2.62, 2.62, 2.64, 2.64, 2.64, 2.64, 2.64, 2.64], "Si": [2.88, 2.88, 2.89, 2.89, 2.9, 2.9]}, "guest's Bader charge, e": 0.0, "guest's Bader volume, Å³": 12.9, "guest's moment, μB": 0.0, "relaxation volume, Å³": -0.6, "atoms around the guest (x y z from it, Å)": "Ru 1.49 -1.56 1.49; Ru 1.49 1.56 1.49; Ru -1.52 1.52 -1.53; Ru -1.53 -1.52 -1.53; Ru -1.53 1.52 1.53; Ru -1.53 -1.52 1.53; Ru 1.52 -1.52 -1.54; Ru 1.52 1.52 -1.54; Si 0.03 -2.88 0.03; Si 0.03 2.88 0.03; Si 0.10 0.00 2.89; Si 0.00 0.00 -2.89; Si 2.89 0.00 0.10; Si -2.90 0.00 0.00"}, "the highest saddle, in r²SCAN": {"on a hop in which": "the guest moves 2.69 Å", "guest's nearest atoms' distances, Å": {"Ru": [2.41, 2.41, 2.42, 2.42]}, "guest's Bader charge, e": 0.01, "guest's Bader volume, Å³": 15.8, "guest's moment, μB": 0.0, "relaxation volume, Å³": 6.7, "atoms around the guest (x y z from it, Å)": "Ru -1.71 0.00 1.71; Ru 1.71 0.00 1.71; Ru -1.70 0.00 -1.72; Ru 1.70 0.00 -1.72; Si 2.86 -1.43 -0.01; Si 0.00 -1.43 2.86; Si -2.86 -1.43 -0.01; Si 2.86 1.43 -0.01; Si 0.00 1.43 2.86; Si -2.86 1.43 -0.01; Si 0.00 -1.43 -2.87; Si 0.00 1.44 -2.87"}, "path": {"about": "Energies here are r²SCAN's with the quicker settings, over form A, which is the lowest with the final ones. These hops can be repeated without end, and each round advances the guest by 2.06 Å along [1 0 -1] on average.", "forms": {"A": {"energy, eV": 0.0, "form": "The guest is on a site of Si, 0.0 Å from its centre. Empty site: Si (4.1 Å from the guest)."}, "B": {"energy, eV": 0.12, "form": "The guest is on a site of Si, 0.11 Å from its centre. Empty site: Si (2.8 Å from the guest)."}}, "hops": [{"from": "A", "to": "B", "in which": "an atom of Si moves 2.73 Å", "top, eV": 1.62}, {"from": "B", "to": "B", "in which": "the guest moves 2.69 Å", "top, eV": 2.43}, {"from": "B", "to": "A", "in which": "an atom of Si moves 2.73 Å", "top, eV": 1.62}]}, "notes_on_the_results": {"doubts": ["In r²SCAN the guest and a vacancy on the Si sites still repel by 0.51 eV when 5.05 Å apart. If that comes from the cell's size, that site's solution, binding and activation energies are off by up to as much."]}, "run_times": ["r²SCAN relaxation of the perfect supercell, in our DFT code (108 atoms): 90 s on 16 vCPUs (Intel Xeon).", "r²SCAN single points at the full cutoff, on the fine mesh with a search for lower electronic states, and on the coarse mesh, in our DFT code, 5 runs (107 to 108 atoms): 42 to 50 s each on one H100.", "single points in PBEsol, RPBE, optB86b-vdW, in our DFT code, 4 runs (107 to 108 atoms): 10 to 15 s each on one H100.", "relaxations of a reference crystal or molecule in each functional, in our DFT code, 8 runs (1 to 8 atoms): 6 to 16 s each on 8 vCPUs (AMD EPYC, Intel Xeon).", "a search for forms and paths with the learned potential PET-OMat-S 1.0, which only proposes structures (107 atoms): 564 s on 8 vCPUs (AMD EPYC).", "a stretch of the search for the lowest path, which is many r²SCAN relaxations and elastic bands, in our DFT code (107 atoms): 76 s on one H100.", "a search for single sites' forms with the learned potential PET-OMat-S 1.0, which only proposes structures, 2 runs (107 to 108 atoms): 31 to 144 s each on 4 vCPUs (Intel Xeon).", "r²SCAN relaxations of one site, in our DFT code, 2 runs (107 to 108 atoms): 52 to 81 s each on 8 vCPUs (AMD EPYC, AMD EPYC 9755)."]}